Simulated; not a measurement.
{"formula": "Ti3Mn2Rh", "space_group": "P4/mmm", "property": "magnetic moments under pressure", "method": {"name": "r²SCAN, from cells of slightly less and more volume with the shape and atoms relaxed, at 0 K", "program": "dft", "known_error": "In our tests of r²SCAN on three strongly magnetic metals, the net moment's fall with pressure was within 12% of the measured one in two of them, but three times too small in YFe₂, and in 29 crystals whose d ln m/d ln V was 1 or more, another meta-GGA found no magnetic order in half, and typically differed by a factor of two in the rest."}, "notes": ["r²SCAN can give V, Cr or Mn moments that are too large, or that the real metal lacks, and may then make it far too soft. In one test, on ten metals in which a third or more of the atoms were of those elements and had at least 1 μB, three bulk moduli were 24 to 43% below the measured ones, and the rest within 18%.", "The remaining notes are on the crystal's structure and ground state.", "r²SCAN can give a metal moments that are too large, or that the real one lacks, and can choose the wrong order."], "structure": {"cell": {"a": 3.006, "c": 9.074}, "sites": [["Ti", "1a", 0, 0, 0], ["Ti", "2g", 0, 0, 0.3214], ["Mn", "2h", 0.5, 0.5, 0.166], ["Rh", "1d", 0.5, 0.5, 0.5]], "relaxed_in": "r²SCAN", "starting_structure": "a calculated one from the Open Quantum Materials Database"}, "values": {"log_moment_slope_with_log_volume": 8.45, "hydrostatic_bulk_modulus_GPa": 163}, "ground_state": {"method": "r²SCAN", "program": "dft", "energy_above_hull_meV_per_atom": 11, "magnetic_order": "ferrimagnetic"}, "notes_on_the_results": {"notes": ["With 2% less and more volume (steps of 0.02 in ln V), and the shape and atoms relaxed, in the same magnetic order, the pressure changes by +3.53 and −3.01 GPa, which is a bulk modulus of 163 GPa. Each 1% of volume changes a by 0.33% and c by 0.34%.", "The integral of the spin density's size, which is 0.64 μB per atom, changes by −15.23% when squeezed and by +18.57% when stretched, so d ln m/d ln V is 8.45. The net moment changes by −0.046 and +0.063 μB per formula unit."]}, "run_times": {"this_property": ["r²SCAN relaxation in a fixed cell, 5 runs (6 atoms, 1,024 k-points, spin-polarised): from 11 s (1 step) to 19 s (3 steps) on 16 vCPUs (AMD EPYC), summing to 78 s."]}}